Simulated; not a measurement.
{"formula": "BaHo2ZnO5", "space_group": "Pnma", "property": "relaxed structure and ground state", "method": {"name": "revPBE", "program": "our DFT code", "in_general": "The crystal is relaxed with density functional theory in our DFT code, a plane-wave PAW code, using revPBE, a GGA functional, with spin. DFT starts from a learned potential's guess (PET-MAD or PET-OMat) where that lies near the starting structure, and from the starting structure too where the guess goes far. A few collinear magnetic orders are tried wherever a moment survives, and the relaxation keeps the starting symmetry unless such an order lowers it. All this is at 0 K, for perfectly ordered crystals, without zero-point energy, spin–orbit coupling, a Hubbard U or long-range dispersion forces.", "caveats": ["Holding 4f in the core can leave false steps in formation energy against La and Lu, which keep it in the valence. We haven't measured them in revPBE. A frozen 4f shell overstates the lanthanides' contraction. In our r²SCAN tests against measured cells, insulators' volumes were typically 2% too large with Pr or Nd and 1 to 2% too small with Dy to Tm, against 0.5% too large with Y, La or Lu.", "Our PAW files hold the 4f electrons of Ho in the core, as those of a trivalent ion, so its 4f moments and levels are left out unless a method treats that shell by name."]}, "notes": ["Ho is calculated as trivalent, with its 4f electrons held in the core, so their moment and levels are left out. Its PAW file is pslibrary's, regenerated by Quantum ESPRESSO 7.5's atomic code with an added f projector that was set by agreement with VASP.", "Holding 4f in the core can leave false steps in formation energy against La and Lu, which keep it in the valence. We haven't measured them in revPBE. A frozen 4f shell overstates the lanthanides' contraction. In our r²SCAN tests against measured cells, insulators' volumes were typically 2% too large with Pr or Nd and 1 to 2% too small with Dy to Tm, against 0.5% too large with Y, La or Lu."], "structure": {"cell": {"a": 12.455, "b": 5.765, "c": 7.171}, "sites": [["Ba", "4c", 0.102, 0.25, 0.0773], ["Ho", "4c", 0.2082, 0.25, 0.6176], ["Ho", "4c", 0.4256, 0.25, 0.8996], ["Zn", "4c", 0.3507, 0.25, 0.3082], ["O", "4c", 0.4002, 0.25, 0.5748], ["O", "8d", 0.0666, 0.501, 0.6611], ["O", "8d", 0.2246, 0.0001, 0.3576]], "relaxed_in": "revPBE", "starting_structure": "a measured one from the Crystallography Open Database", "before_relaxation": {"space_group": "Pnma", "cell": {"a": 12.348, "b": 5.714, "c": 7.074}, "sites": [["Ba", "4c", 0.0997, 0.25, 0.0765], ["Ho", "4c", 0.208, 0.25, 0.6201], ["Ho", "4c", 0.4256, 0.25, 0.8995], ["Zn", "4c", 0.3504, 0.25, 0.3099], ["O", "4c", 0.4029, 0.25, 0.577], ["O", "8d", 0.0719, 0.503, 0.6618], ["O", "8d", 0.2218, 0.004, 0.3447]]}}, "values": {"volume_Å3_per_atom": 14.3, "density_g_per_cm3": 7.9, "formation_energy_eV_per_atom": -2.718, "band_gap_eV": 3.09, "least_direct_gap_eV": 3.09, "magnetic_order_without_4f_moments": "none"}, "measured": ["Measured at an unlisted temperature: a = 12.348 Å, b = 5.714 Å and c = 7.074 Å (Nakamura et al., Journal of the Ceramic Society of Japan 126, 292, 2018; COD 1549363). The relaxed volume is 3.2% larger. In the measured cell, the relaxed fractional coordinates put every atom within 0.10 Å of its measured place."], "notes_on_the_results": {"notes": ["Relaxed BaHo₂ZnO₅: space group Pnma, 36 atoms in the primitive cell, 14.30 Å³ per atom, 7.90 g/cm³", "Neighbours: Ba has 11 O at 2.74 to 3.35 Å and 1 Zn at 3.24 Å. Ho1 and Ho2 have 7 O at 2.30 to 2.41 Å and 1 Zn at 2.84 to 3.08 Å. Zn has 5 O (1 at 2.01, 2 at 2.06 and 2 at 2.16 Å) and 2 Ho at 2.84 and 3.08 Å [ZnO₅ square pyramid]. O1 has 1 Zn at 2.01 Å, 2 Ho at 2.35 and 2.41 Å and 3 Ba (1 at 2.74 and 2 at 2.88 Å). O2 and O3 have 1 Zn at 2.06 to 2.16 Å, 3 Ho at 2.30 to 2.40 Å and 2 Ba at 2.91 to 3.35 Å. The shortest Ho–Ho distance is 3.38 Å, Ba–Ho 3.55 Å and Ba–Ba 4.00 Å.", "Formation energy: −2.718 eV per atom, from bcc Ba (space group Im-3m), hcp Ho (space group P6_3/mmc), hcp Zn (space group P6_3/mmc) and O₂ molecules.", "Magnetism: no moments survive from a start with parallel spins. Ho's 4f moment is left out, since its 4f electrons are held in the core.", "Band gap (revPBE): 3.09 eV, direct, at Γ."]}, "run_times": {"this_calculation": ["The learned potential PET-OMat, first guess at the structure, which DFT may not use (36 atoms): 9 s on 4 vCPUs (AMD EPYC).", "Our DFT code, revPBE single point, 2 runs (36 atoms): 48 s (80 k-points) and 69 s (24 k-points, spin-polarised) on 4 vCPUs (AMD EPYC).", "Our DFT code, revPBE relaxation (36 atoms, 24 k-points, 7 steps): 33 s on 16 vCPUs (AMD EPYC).", "Our DFT code, revPBE single point with band energies (36 atoms, 16 k-points, bands at 58 k-points): 19 s on 16 vCPUs (AMD EPYC).", "Our DFT code, revPBE single point with band energies, 2 runs (36 atoms, 16 k-points): 27 s (bands at 15 k-points) and 31 s (bands at 12 k-points) on 4 vCPUs (AMD EPYC).", "Together these used 26 vCPU-minutes."]}}